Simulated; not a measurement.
{"formula": "La2Hf2O5Se2", "space_group": "I4/mmm", "property": "electronic permittivity and Born charges", "method": {"name": "HSE06 perturbation theory, with the ions held, on the structure from r²SCAN", "program": "dft", "known_error": "In our tests of HSE06 on 19 crystals without moments, the electronic permittivity was typically 2% from the measured one, and at worst 35% too low."}, "notes": ["The indices and the reflectance, at normal incidence, hold well below the gap and above the vibrations, and the polarisability is by Clausius and Mossotti's relation. A single permittivity is a mean over directions, and the single index and the reflectance follow from the mean electronic permittivity. The principal indices are listed lowest first, and the birefringence is their spread.", "Tensors have x along a and y in the plane of a and b, and a Born tensor is that of the atom at its site's listed position, with a row for each direction of the field. An element's sites are numbered in the structure's order.", "The structure's stability wasn't tested in HSE06.", "The values leave out spin–orbit coupling.", "The remaining notes are on the crystal's structure and ground state.", "The gap in r²SCAN is typically 20 to 30% too narrow, by our tests.", "With spin–orbit coupling a gap in r²SCAN is usually too narrow, so it needn't be nearer the real one than the gap without."], "caution": "Some of these results are doubtful; see the notes after them.", "values": {"electronic_permittivity": 4.96, "refractive_index": 2.23, "principal_refractive_indices": [2.153, 2.262, 2.262], "birefringence": 0.109, "reflectance_below_the_gap": 0.144, "electronic_polarisability_Å3_per_formula_unit": 27.7, "electronic_permittivity_tensor": [[5.12, 0, 0], [0, 5.12, 0], [0, 0, 4.63]], "born_charges_e": [{"site": "La", "mean": 3.77, "tensor": [[4.19, 0, 0], [0, 4.19, 0], [0, 0, 2.92]]}, {"site": "Hf", "mean": 5.57, "tensor": [[5.03, 0, 0], [0, 5.03, 0], [0, 0, 6.63]]}, {"site": "O1", "mean": -3.07, "tensor": [[-0.93, 0, 0], [0, -0.93, 0], [0, 0, -7.36]]}, {"site": "O2", "mean": -2.76, "tensor": [[-2.04, 0, 0], [0, -4.21, 0], [0, 0, -2.04]]}, {"site": "Se", "mean": -2.27, "tensor": [[-2.52, 0, 0], [0, -2.52, 0], [0, 0, -1.78]]}]}, "structure": {"cell": {"a": 4.061, "c": 24.788}, "sites": [["La", "4e", 0, 0, 0.3361], ["Hf", "4e", 0, 0, 0.0779], ["O", "2a", 0, 0, 0], ["O", "8g", 0, 0.5, 0.0983], ["Se", "4e", 0, 0, 0.2037]], "relaxed_in": "r²SCAN", "starting_structure": "a calculated one from the Open Quantum Materials Database"}, "ground_state": {"method": "r²SCAN", "program": "dft", "energy_above_hull_meV_per_atom": 15, "magnetic_order": "none"}, "notes_on_the_results": {"notes": ["Those differ slightly, which adds to the error of any difference between the runs, and can by itself fail a check.", "The field's k-mesh was a little too coarse. So HSE06's response is corrected by two thirds of the change that r²SCAN shows from that mesh to a converged one, since HSE06's electronic permittivity changed by about that share in our tests. Uncorrected, the mean electronic permittivity is 4.90."]}, "run_times": {"this_property": ["HSE06 single point (11 atoms, 25 k-points): 17 s on 16 vCPUs (Intel Xeon).", "HSE06 DFPT permittivity and Born charges with their ground state (11 atoms, 25 k-points): 4.5 min on 16 vCPUs (AMD EPYC).", "r²SCAN DFPT permittivity and Born charges with their ground state (11 atoms, 25 k-points): 2.4 min on 4 vCPUs (Intel Xeon).", "r²SCAN DFPT permittivity and Born charges with their ground state (11 atoms, 100 k-points, further k-points of its own for the field's response): 22 s on 16 vCPUs (AMD EPYC).", "Together these used 92 vCPU-minutes."]}}